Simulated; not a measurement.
{"formula": "Mg2HfO4", "space_group": "Fd-3m", "property": "elastic stiffness", "method": {"name": "r²SCAN, from the stresses under strains of about 1% with the atoms relaxed, at 0 K", "program": "dft", "known_error": "In our tests of r²SCAN on semiconductors and insulators without moments, the bulk modulus was typically 6% from the measured one (167 crystals), and the shear modulus 4%, mostly too high (57)."}, "notes": ["The constants are the independent ones, in Voigt's notation.", "The first three moduli are a polycrystal's, as Hill's means of Reuss's and Voigt's bounds, and they give the sound speeds and the Debye temperature. The hydrostatic bulk modulus is a single crystal's, in the limit of zero pressure. The minimum conductivity is Cahill's estimate of what vibrations alone would carry in the same solid fully disordered, at high temperature, and isn't the crystal's.", "An elastically stable crystal can still have unstable vibrations.", "The values leave out spin–orbit coupling.", "The remaining notes are on the crystal's structure and ground state.", "The gap in r²SCAN is typically 20 to 30% too narrow, by our tests."], "structure": {"origin_choice": 2, "cell": {"a": 8.603}, "sites": [["Mg", "16c", 0, 0, 0], ["Hf", "8b", 0.375, 0.375, 0.375], ["O", "32e", 0.2433, 0.2433, 0.2433]], "relaxed_in": "r²SCAN", "starting_structure": "a calculated one from the Open Quantum Materials Database"}, "values": {"bulk_modulus_GPa": 157, "shear_modulus_GPa": 71.0, "young_modulus_GPa": 185, "poisson_ratio": 0.3, "elastically_stable": true, "elastic_constants_GPa": {"C11": 219, "C12": 127, "C44": 94.7}, "density_g_per_cm3": 6.07, "hydrostatic_bulk_modulus_GPa": 157, "bulk_modulus_bounds_GPa": [157, 157], "shear_modulus_bounds_GPa": [66.6, 75.3], "universal_anisotropy_index": 0.65, "bulk_over_shear_modulus": 2.22, "young_moduli_along_x_y_z_GPa": [126, 126, 126], "linear_compressibilities_along_x_y_z_per_TPa": [2.12, 2.12, 2.12], "longitudinal_sound_speed_km_per_s": 6.44, "transverse_sound_speed_km_per_s": 3.42, "mean_sound_speed_km_per_s": 3.82, "debye_temperature_K": 506, "minimum_lattice_thermal_conductivity_W_per_m_K": 1.5}, "ground_state": {"method": "r²SCAN", "program": "dft", "energy_above_hull_meV_per_atom": 78, "magnetic_order": "none"}, "run_times": {"this_property": ["r²SCAN relaxation in a fixed cell for the elastic constants, 2 runs (14 atoms, 5×5×5 k-mesh, 4 steps): 9 s each on 16 vCPUs (AMD EPYC)."]}}